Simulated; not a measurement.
{"property": "capture of carriers at a defect's level", "host": "Hf₀.₅Zr₀.₅O₂ in hafnia's polar orthorhombic form, with Hf and Zr in alternate (001) planes", "formula": "HfZrO4", "space_group": "Pc", "defect": "Al on a site of Zr next to Ta on a site of Hf", "symbol": "Al_Zr–Ta_Hf", "level": "(-2/-3)", "method": "Every value is calculated by DFT, and not measured, in our plane-wave PAW DFT code. Each is under its method's name: the screened hybrid HSE06; DD-r²SCAN, which is r²SCAN with a share of 1/ε∞ = 0.205 of unscreened exact exchange; the middle-range hybrid HISS; or plain r²SCAN, whose gap is too narrow. The cell has 144 sites, on r²SCAN's lattice, with one mean-value k-point and smooth cutoffs centred on 510 eV (HSE06 and HISS) and 540 eV (DD-r²SCAN and r²SCAN). Each charge's start came from a search of many sites, shapes and spins in r²SCAN and HSE06, on an earlier build. HSE06 relaxed those starts. To find two states that a downhill path joins, one charge's structure is then given the other charge and relaxed. Each method relaxed both states at those spins, and followed each along the line through the minima, with closed shells kept unpolarised. Lower electronic states were searched for at both minima's structures, and not at the other points. The points take a looser SCF tolerance than the default, which moved a test's energy by under 0.2 meV. Where the carrier leaves its orbital on the defect, the difference of the two curves is extended as a straight line. Levels have Kumagai and Oba's correction (Phys. Rev. B 89, 195205), and count from that method's own band edges. The ions beyond the cell are added, as a second vibration that a point charge displaces, to the relaxation energies, Huang–Rhys factors, light, barriers and cross-sections. Cross-sections follow Alkauskas, Yan and Van de Walle (Phys. Rev. B 90, 075202), on each method's anharmonic curves. All take HSE06's electron–phonon coupling with the bands within 26 meV of the edge, uncorrected for the cell's charge, and a point charge's Sommerfeld factor at HSE06's harmonic mean mass. That analysis is by our own code. There is no spin–orbit coupling, dispersion term, vibrational entropy or narrowing of the gap by vibrations.", "lab_check": {"result": "This kind missed most of the marks that were set before it was compared with measurements. Only its levels passed. The figures are HSE06's, mostly for Si, Ge and GaN, and no gate oxide or silicon nitride was checked.", "levels": "Passed in HSE06 and DD-r²SCAN, and missed in the other two. 55 of 57 were found, and missed by 0.13 eV on average (10% of the gap), and by up to 0.67. DD-r²SCAN's missed by 0.13, HISS's by 0.18 and r²SCAN's by 0.28. Differences within a host missed by 0.14 eV, which is 90% of their mean size, though those over 0.2 eV had the right sign in 93% of pairs. The only three in oxides (Ga₂O₃ and ZnO) were all about 0.4 eV too shallow (34 to 71% of their depth). HSE06's gaps of GaN and AlN are 8% too narrow, and the other hybrids' 5 to 16% too wide. Oxides' gaps may be further off.", "relaxation_energies": "Missed. 20 were too large by 0.17 eV on average (53% of the measured mean), as an offset and not a factor, and the other hybrids' were larger still. In GaN about 0.07 eV of that comes from how the measured ones are defined. Changes within a host were good to 28%, and those over 0.1 eV had the right sign in 96% of pairs. Ten phonon energies were 37% too low, largely as they leave out the ions beyond the cell.", "light": "Missed. All 16 energies were too low, by 0.45 eV on average (17%; DD-r²SCAN's missed by 12% and HISS's by 11%) and by up to 1.3 in ZnO, though changes over 0.2 eV within a host all had the right sign. Ten widths in GaN were within 11% on average, but their order was unreliable.", "cross_sections": "Missed badly. 30 of 44 got a value. The 16 that release under three times their relaxation energy were off by a median factor of 10, and by up to 10⁵. The other 14 were off by a median factor of about 6,000, and by up to 10¹⁰ or more, nearly all too low, as were all 7 at attractive centres.", "barriers": "Missed. The cross-sections' own had a value for only 11, which missed by 0.02 eV on average, or as much as their size. Of the 16 classical barriers on the curves, 8 were under 0.1 eV, and the rest were 0.12 to 2.3 eV. So a high barrier or a small cross-section here doesn't show that the real capture is slow."}, "known_error": "A random sample, of 69 levels of 25 defects, was repeated in HSE06 in a cell about twice as large, at one k-point. In gaps over 2 eV the levels moved by 0.3% of the gap on average, the relaxation energies by 1.5% of their mean and the barriers by 5% of theirs. In narrower gaps those were 1.3%, 7% and 27%, the last mostly in a few cases. Cross-sections typically moved under twofold, but at worst by over 10⁵ (in Ge). By the later, fuller set of those repeats, about one in nine distances between the minima, and one in seven Huang–Rhys factors, moved by 10% or more. Searching 26 crossings in all coordinates changed their barriers by about 20% of their mean, and lowered 5 by over 0.1 eV. In a small cell, VASP's HSE06 repeated 172 sums of the two relaxation energies to 0.3% of their mean in the wider gaps, and to 0.5% in the narrower. In one more it ended in another electronic state, and was 55% higher. A barrier that rests on an extended curve is rough. Searching 61 defects again, with three times the random moves, found a lower state at 7 of their 183 stable charges (4%).", "definitions": "Q is the mass-weighted distance along the straight line from the higher charge's minimum (x = 0) to the lower's (x = 1). A charge's relaxation energy is its energy at the other's structure above its own minimum. Its phonon energy is from the cell's curvature along Q about that minimum, and its Huang–Rhys factor counts the phonons in its relaxation. A barrier on the curves is the least classical energy at which the two states meet, with the carrier at its band's edge. Tunnelling or a crossing off the line can make a real activation energy far lower, and a repulsive centre's field adds to it. Marcus's is (released − λ)²/4λ, for the mean relaxation energy λ, where the two are within twofold. A capture is inverted if it releases more than the final charge's relaxation energy. Light's energies are vertical ones, between the level and that band's edge. They're given where they lie in the gap and both charges keep the carrier on the defect, and don't show that it glows. A width is at half height, for a Gaussian. It takes one vibration along the line for all those in the cell, and so is narrower than they would give wherever soft and stiff ones both take part. A cross-section is for direct capture by many phonons alone, into one final structure, and is the coefficient over √(3kT/m), with the density-of-states mass. It leaves out capture through excited or hydrogen-like states, other vibrations, Auger capture and light, so a real one can be far larger. The carrier is taken to be in its band, though many oxides trap holes by themselves. A host's atom between the sites, with an empty site beside it, has sometimes just swung aside by about 1 Å, with its bonds whole. A small v is a vacancy.", "notes_with_values_in_HSE06_unless_they_name_another_method": ["In this host HSE06 traps a hole with no defect, about 0.35 eV from its band's edge. So a defect binds one only by as much as its level is deeper than that.", "Some of these results are doubtful; see the notes after them."], "band_gap_eV": {"HSE06": 5.62, "DD-r²SCAN": 6.33, "HISS": 6.49, "r²SCAN": 4.47}, "level_above_valence_band_eV": {"HSE06": 5.36, "DD-r²SCAN": 5.74, "HISS": 6.09, "r²SCAN": 4.54}, "distance_between_the_minima_u½Å": {"HSE06": 2.17, "DD-r²SCAN": 2.17, "HISS": 2.04, "r²SCAN": 2.19}, "longest_move_of_an_atom_Å": {"HSE06": 0.17, "DD-r²SCAN": 0.18, "HISS": 0.16, "r²SCAN": 0.18}, "part_of_each_relaxation_energy_from_ions_beyond_the_cell_eV": 0.29, "states": [{"charge": -2, "net_spin_μB": 0, "structure_in_HSE06": "One Al lies 0.35 Å from a 7-fold site of Zr, with 6 O at 1.90 to 2.03 Å. One Ta lies 0.46 Å from a 7-fold site of Hf, with 6 O at 1.97 to 2.19 Å and 1 Zr at 2.89 Å. Those two atoms are 3.64 Å apart.", "relaxation_energy_eV": {"HSE06": 0.99, "DD-r²SCAN": 1.03, "HISS": 1.02, "r²SCAN": 0.93}, "phonon_energy_meV": {"HSE06": 35, "DD-r²SCAN": 36, "HISS": 38, "r²SCAN": 33}, "Huang_Rhys_factor": {"HSE06": 24.0, "DD-r²SCAN": 24.0, "HISS": 23.0, "r²SCAN": 23.0}}, {"charge": -3, "net_spin_μB": 1, "structure_in_HSE06": "One Al lies 0.32 Å from a 7-fold site of Zr, with 6 O at 1.85 to 2.02 Å. One Ta lies 0.52 Å from a 7-fold site of Hf, with 6 O at 2.02 to 2.22 Å and 1 Zr at 2.74 Å. Those two atoms are 3.65 Å apart.", "relaxation_is_a_rough_one_from_an_extended_curve_in": "HSE06 and r²SCAN", "relaxation_energy_eV": {"HSE06": 0.88, "DD-r²SCAN": 0.91, "HISS": 0.92, "r²SCAN": 0.81}, "phonon_energy_meV": {"HSE06": 35, "DD-r²SCAN": 36, "HISS": 37, "r²SCAN": 32}, "Huang_Rhys_factor": {"HSE06": 21.0, "DD-r²SCAN": 21.0, "HISS": 20.0, "r²SCAN": 20.0}}], "electron_capture": {"reaction": "Al_Zr–Ta_Hf(-2) + e⁻ → Al_Zr–Ta_Hf(-3)", "centre": "repulsive", "energy_released_eV": {"HSE06": 0.26, "DD-r²SCAN": 0.59, "HISS": 0.41, "r²SCAN": -0.07}, "barrier_on_the_curves_eV": {"DD-r²SCAN": 0.03, "HISS": 0.08}, "Marcus's_barrier_eV": {"HSE06": 0.12, "DD-r²SCAN": 0.04, "HISS": 0.08, "r²SCAN": 0.26}, "absorbed_light_that_frees_the_carrier_eV": {"HSE06": 1.25, "DD-r²SCAN": 1.62, "HISS": 1.43, "r²SCAN": 0.86}, "direct_multiphonon_cross_section_at_300_K_cm²": {"HSE06": 2.2e-20, "DD-r²SCAN": 7e-19, "HISS": 9.9e-20, "r²SCAN": 8.1e-23}, "its_range_among_the_hybrids_in_decades": 1.5, "in_HSE06": {"coupling_eV_per_u½Å": 0.02, "coupling_taken_at": "Al_Zr–Ta_Hf(-3)", "Sommerfeld_factor_at_300_K": 0.0004, "coefficient_at_300_K_cm³_per_s": 1.9e-13, "cross_section_cm²": {"150 K": 4.1e-22, "450 K": 1.6e-19}, "its_activation_energy_near_300_K_eV": 0.14}}, "hole_capture": {"reaction": "Al_Zr–Ta_Hf(-3) + h⁺ → Al_Zr–Ta_Hf(-2)", "centre": "attractive", "energy_released_eV": {"HSE06": 5.36, "DD-r²SCAN": 5.74, "HISS": 6.09, "r²SCAN": 4.54}, "barrier_rests_on_an_extended_curve_in": "r²SCAN", "barrier_on_the_curves_eV": {"HSE06": "over 2.5", "DD-r²SCAN": "over 2.5", "HISS": "over 2.5", "r²SCAN": "over 2.5"}, "Marcus's_barrier_eV": {"HSE06": "over 2.5", "DD-r²SCAN": "over 2.5", "HISS": "over 2.5", "r²SCAN": "over 2.5"}, "emitted_light_eV": {"HSE06": 4.37, "DD-r²SCAN": 4.71, "HISS": 5.06, "r²SCAN": 3.61}, "its_width_at_0_K_eV": {"HSE06": 0.52, "DD-r²SCAN": 0.53, "HISS": 0.54, "r²SCAN": 0.51}, "doubts_on_the_cross_section": "In HSE06 the capture releases over three times its relaxation energy, where one vibration gives far too little, and other routes usually take over. An attractive centre often captures much faster through its hydrogen-like states.", "direct_multiphonon_cross_section_at_300_K_cm²": {"HSE06": "under 1e-24", "DD-r²SCAN": "under 1e-24", "HISS": "under 1e-24", "r²SCAN": "under 1e-24"}, "in_HSE06": {"coupling_eV_per_u½Å": 0.0062, "coupling_taken_at": "Al_Zr–Ta_Hf(-3)", "Sommerfeld_factor_at_300_K": 27.0}}, "agreement_between_methods": {"the_level_lies": {"in the gap's upper half": "HSE06, DD-r²SCAN and HISS", "outside the gap": "r²SCAN"}, "the_lower_barrier_on_the_curves_is": {"the electron's": "HSE06, DD-r²SCAN, HISS and r²SCAN"}, "the_electron's_capture_is": {"not inverted": "HSE06, DD-r²SCAN, HISS and r²SCAN"}, "the_hole's_capture_is": {"inverted": "HSE06, DD-r²SCAN, HISS and r²SCAN"}, "range_of_λ_among_the_hybrids_as_percent_of_its_mean": 4}, "atoms_in_HSE06": {"orbital_that_takes_the_carrier": "By Löwdin's projections at x = 0.5 and one k-point, which can make like atoms differ, it has 55% on Ta1 (mostly d), 9% on Zr1 (mostly d) and 8% on Hf1 (mostly d), and 4% on the half of the atoms that is furthest from the defect.", "bonds_and_near_distances_that_change_most_Å_from_-2_to_-3": ["Zr1–Ta1 2.890 → 2.740", "O8–Ta1 2.098 → 2.224", "Hf1–O10 2.161 → 2.070", "Zr1–O12 2.249 → 2.331", "O9–Ta1 2.116 → 2.197", "O10–Zr1 2.179 → 2.258"], "columns": "atom | place at x = 0, in Å from the defect's middle | move to x = 1, in Å | moments at x = 0 and 1, in μB | Bader charges likewise", "nearest_atoms": ["Al1 | -0.45 1.25 1.25 | 0.02 0.03 -0.01 | 0.00 0.01 | 2.59 2.58", "Ta1 | 0.45 -1.25 -1.25 | 0.04 -0.05 0.07 | 0.00 0.54 | 2.40 2.08", "O1 | -0.80 0.29 2.85 | 0.00 0.01 -0.01 | 0.00 0.00 | -1.48 -1.47", "O2 | 0.54 -0.17 0.40 | 0.03 0.16 -0.03 | 0.00 0.05 | -1.42 -1.45", "O3 | -2.00 0.34 0.43 | -0.01 0.01 0.00 | 0.00 0.00 | -1.43 -1.43", "O4 | 1.02 2.25 2.12 | 0.01 0.03 0.01 | 0.00 0.00 | -1.47 -1.47", "O5 | -1.51 2.60 2.29 | 0.01 0.01 -0.01 | 0.00 0.00 | -1.45 -1.45", "O6 | -1.10 2.54 -0.17 | -0.01 0.03 -0.01 | 0.00 0.00 | -1.47 -1.47", "O7 | 1.80 -0.19 -2.44 | 0.01 -0.01 0.00 | 0.00 0.02 | -1.37 -1.38", "O8 | -0.71 0.23 -2.19 | -0.03 0.01 -0.02 | 0.00 0.01 | -1.37 -1.36", "O9 | 1.15 -2.63 -2.69 | 0.01 -0.05 -0.07 | 0.00 0.03 | -1.40 -1.41", "O10 | 1.29 -2.88 -0.16 | 0.02 -0.15 -0.04 | 0.00 0.04 | -1.38 -1.39", "O11 | -1.21 -2.33 -0.31 | 0.00 -0.01 0.02 | 0.00 0.01 | -1.39 -1.40", "Zr1 | 2.34 -1.32 0.94 | -0.08 0.01 -0.03 | 0.00 0.10 | 2.44 2.27", "Hf1 | 2.75 -3.71 -1.52 | 0.00 0.03 -0.01 | 0.00 0.07 | 2.76 2.72", "O12 | 3.80 -2.40 2.26 | 0.00 -0.01 0.00 | 0.00 0.00 | -1.40 -1.40"]}, "curves_in_HSE06": {"columns": "x | Q in u½Å | the cell's energy in eV above its own minimum, of Al_Zr–Ta_Hf(-2) | of Al_Zr–Ta_Hf(-3). Brackets mark a point that the curve leaves out, as one charge's electrons are changing their state there or before it, and a dash one that wasn't obtained.", "points": ["-2.01 | -4.35 | 2.586 | –", "-1.45 | -3.15 | 1.388 | –", "-0.94 | -2.04 | 0.593 | –", "-0.45 | -0.97 | 0.137 | (0.685)", "0.00 | 0.00 | 0.000 | (0.567)", "0.25 | 0.54 | 0.043 | 0.341", "0.50 | 1.08 | 0.174 | 0.159", "0.75 | 1.63 | 0.393 | 0.041", "1.00 | 2.17 | 0.703 | 0.000", "1.46 | 3.17 | 1.521 | 0.155", "1.90 | 4.13 | 2.603 | 0.614", "2.35 | 5.09 | 4.004 | 1.410", "2.81 | 6.08 | 5.798 | 2.607"]}, "repeats": {"HSE06_in_96_sites_at_one_k_point": {"level_above_valence_band_eV": 5.33, "distance_u½Å": 2.11, "relaxation_energies_eV": [0.99, 0.88], "barriers_eV": {"electron": 0.11, "hole": "over 2.5"}, "sum_of_that_cell's_own_two_relaxation_energies_at_those_structures_eV": {"HSE06 in our DFT code": 1.206, "HSE06 in VASP 6.6.1, at 600 eV": 1.2}}}, "host_crystal": {"primitive_cell_Å": ["0.0000 5.0511 0.0000", "-0.0077 0.0000 5.0781", "5.2654 0.0000 -0.0080"], "supercell_matrix": [[-2, 1, -1], [1, -2, -1], [-1, -2, 1]], "nearest_image_Å": 12.5, "means_over_directions_in_r²SCAN": {"optical_permittivity": 4.88, "static_permittivity": 23.6, "mean_longitudinal_optical_phonon_meV": 83}, "masses_of_one_band_and_valley_in_HSE06": {"electron": {"density_of_states": 1.8, "harmonic_mean": 1.8}, "hole": {"density_of_states": 2.5, "harmonic_mean": 1.7}}}, "notes_on_the_results": {"notes_with_values_in_HSE06_unless_they_name_another_method": ["This Al_Zr–Ta_Hf(-3) lies 0.12 eV above the lowest that was found at that charge, and so is metastable. The level between the two charges' lowest states is at 5.24 eV from the valence band's edge.", "In r²SCAN the level lies outside the gap, so one of the two charges would give up its carrier to a band."]}, "run_times": ["HSE06 relaxation and search for lower electronic states in our DFT code, 4 runs (144 atoms): 38 to 54 s each on one H100.", "HSE06 in our DFT code: both charges' relaxations, the points of both curves, and the searches for lower electronic states, 2 runs (96 to 144 atoms): 196 to 365 s each on one H100.", "HSE06 relaxation of the perfect supercell, and band edges in the primitive cell, in our DFT code, 2 runs (96 to 144 atoms): 12 to 24 s each on one H200.", "HSE06 electron–phonon couplings with the band edges in our DFT code (144 atoms): 148 s on one H100.", "DD-r²SCAN in our DFT code: both charges' relaxations, the points of both curves, and the searches for lower electronic states (144 atoms): 451 s on one H100.", "DD-r²SCAN relaxation of the perfect supercell, and band edges in the primitive cell, in our DFT code (144 atoms): 24 s on one H200.", "HISS in our DFT code: both charges' relaxations, the points of both curves, and the searches for lower electronic states (144 atoms): 521 s on one H100.", "HISS relaxation of the perfect supercell, and band edges in the primitive cell, in our DFT code (144 atoms): 34 s on one H200.", "r²SCAN in our DFT code: both charges' relaxations, the points of both curves, and the searches for lower electronic states (144 atoms): 1,648 s on 32 vCPUs (Intel Xeon 6975P-C).", "r²SCAN relaxation of the perfect supercell, and band edges in the primitive cell, in our DFT code (144 atoms): 17 s on 32 vCPUs (AMD EPYC)."]}